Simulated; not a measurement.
{"step": "AlClI2* → AlClI* + I*", "face": "Ni₂Al₃(10-11)", "about": "Part of a network of reactions for the thermal atomic layer deposition of Ni2Al3 on itself. The slab was cut from the crystal at rev-vdW-DF2's lattice (a = 4.023, c = 4.895 Å), and is 8.5 Å thick, with its lowest 56% of atoms held and Al outermost. In rev-vdW-DF2 it had the lowest surface energy of 27 endings of 9 low-index faces that aren't polar, each in its smallest cell, at chemical potentials midway between those of the film's equilibria with its two neighbouring solids. In rev-vdW-DF2's tests of this slab with Cl, CO and an adatom, a finer k-mesh than the energies' moved an energy of adsorption by up to 0.01 eV (0.9%), a wider cell (where the site was the same) by 0.01 eV (0.9%), and more held layers by 0.04 eV (2.9%), where the percentages are of those energies' mean size.", "method": "Plane-wave PAW DFT in our DFT code. rev-vdW-DF2 made the structures and vibrations, from starts that learned potentials proposed, and r²SCAN+rVV10, optB88-vdW and RPBE are single points on those structures. optB88-vdW is close kin to rev-vdW-DF2, so their agreement shows little, and RPBE has no dispersion, so it binds large fragments too weakly. A star marks what is adsorbed. Each fragment is alone in its cell on a clean face, where a film that grows is crowded and rough. Energies are electronic, with no zero-point energy unless they say so. The slab is Al60Ni30, with its lowest 50 atoms held, in a cell of 1.21 nm² by 25 Å, with a dipole correction. Its k-mesh is 2×2 shifted for structures and 3×3 for energies, which are extrapolated from a Gaussian smearing of 0.2 eV. Each energy had a search for lower electronic states. rev-vdW-DF2's also tested for a magnet, and the other methods have spin only where it found one. Wavenumbers are with the slab held still, so by the reduced mass the stretch of a bond to one of its atoms is too low, by up to about half where that atom is much the lighter. Reactants and products are each at their lowest found, and apart, from runs that aren't among those timed here. Free molecules and solids were relaxed in rev-vdW-DF2 too, in cells and meshes of their own, and each method has one cutoff for them and the slab. Atoms count as bonded within 1.22 times the sum of their covalent radii plus 0.1 Å, and hollows of different stacking aren't told apart.", "search": "The learned potential PET-MAD began 18 scans and 40 guesses with the bonds half made, and refined the lowest, which it also tried at 24 other places. Another learned potential climbed from 32 copies of the lowest tops. DFT tried 4 of the lowest paths, and a lower one may exist. Moves between sites and conformers are taken to be faster than the step. One calculator jumped between all these structures, which is the likely cause of any warning on its trajectory's energy.", "known_errors": ["Against 15 barriers of small molecules on Ru, Rh, Ir and NiAl, derived from measurements (three are those of functionals that match molecular beams, one of them RPBE), the mean absolute error was 0.41 eV (46% of the mean size) in rev-vdW-DF2, 0.50 (55%) in r²SCAN+rVV10, 0.35 (39%) in optB88-vdW and 0.16 (18%) in RPBE. On average rev-vdW-DF2 put the 7 from the gas 0.56 eV (77%) too low, the 5 splittings on the surface 0.29 eV (31%) too low and the 3 recombinations 0.28 eV (22%) too high. In rev-vdW-DF2, 29 differences between them of over 0.2 eV (0.87 on average) were 58% off, and 86% had the right sign. So rev-vdW-DF2 missed our pass mark (0.2 eV and 25%, with differences under 50% off and 85% right in sign). RPBE met it. Trends between faces are barely tested. No measured case had a halogen, a precursor or a large ligand, or was on Mo or a silicide.", "In all 26 whole reactions that were checked against tabulated enthalpies (of metal halides, carbonyls and RuO₄), all four methods put the way from the gaseous precursor to the film too far uphill, by a mean 1.6 to 1.9 eV a molecule (47% to 57% of the mean size). Their spread doesn't show this error, and how it's shared among the steps is unknown.", "A random 162 steps were searched again on PET-MAD alone, about three times as hard and from another seed. In rev-vdW-DF2 its top was over 0.1 eV lower (about 14% of a typical barrier) in 24, and that much higher in 11. Only 10 of the lower ones were converged saddles that lead to the products, and those were at most 0.5 eV lower.", "As a test of the program alone, VASP made r²SCAN+rVV10 single points on the same structures for 1099 steps of smaller fragments without spin. Its barriers differed from our DFT code's by a mean 0.004 eV (0.6% of their mean size), and by at most 0.03."], "outcome": "The top is a saddle that was converged on DFT's forces, with a negative curvature along its mode. DFT relaxations from its two sides gave the structures before and after it. Those could stop at 0.05 eV/Å, so either may be a shelf and no true minimum.", "top_above_the_reactants_eV": {"rev-vdW-DF2": 0.25, "r²SCAN+rVV10": 0.31, "optB88-vdW": 0.26, "RPBE": 0.25, "range": "0.06 eV, 22% of their mean size (0.06 eV without RPBE)"}, "top_above_the_free_molecule_eV": {"rev-vdW-DF2": -2.6, "r²SCAN+rVV10": -2.63, "optB88-vdW": -2.67, "RPBE": -1.71, "range": "0.96 eV, 40% of their mean size (0.07 eV without RPBE)", "signs": "agree"}, "reaction_energy_eV": {"rev-vdW-DF2": -0.07, "r²SCAN+rVV10": -0.01, "optB88-vdW": -0.06, "RPBE": -0.21, "range": "0.20 eV, of values near zero (0.06 eV without RPBE)", "signs": "too near zero to tell"}, "rates": {"about": "By transition-state theory, at kT/h over the highest in free energy of the top and the two sides, with no tunnelling, diffusion or count of equivalent paths. Where two fragments meet, a constant is per site, and is to be multiplied by both coverages. The adsorbate's atoms vibrate harmonically on a rigid slab, with imaginary modes and those under 50 cm⁻¹ raised to that, which understates the entropy of what is loosely bound.", "°C": [200, 300, 400], "forward": {"rev-vdW-DF2_zero_point_change_to_the_top_eV": -0.01, "rev-vdW-DF2_prefactor_over_the_top_at_300_°C_per_s": "6.4e+12", "log10_rate_constant_per_s": {"rev-vdW-DF2": [10.3, 10.7, 11.1], "r²SCAN+rVV10": [9.6, 10.2, 10.6], "optB88-vdW": [10.1, 10.6, 11.0], "RPBE": [10.2, 10.7, 11.0], "range": [0.7, 0.5, 0.5], "range_without_RPBE": [0.7, 0.5, 0.5]}}, "backward": {"rev-vdW-DF2_zero_point_change_to_the_top_eV": -0.01, "rev-vdW-DF2_prefactor_over_the_top_at_300_°C_per_s": "3.1e+12", "log10_rate_constant_per_s": {"rev-vdW-DF2": [9.1, 9.7, 10.1], "r²SCAN+rVV10": [9.1, 9.7, 10.1], "optB88-vdW": [9.1, 9.7, 10.1], "RPBE": [7.7, 8.5, 9.1], "range": [1.4, 1.2, 1.0], "range_without_RPBE": [0.0, 0.0, 0.0]}}, "from_the_gas": {"about": "Of an ideal gas that is trapped at every collision, and then either leaves or takes this step, on 15 sites a nm².", "collisions_per_site_and_s_at_10_Pa": [4500.0, 4100.0, 3800.0], "log10_chance_per_collision": {"rev-vdW-DF2": [0.0, 0.0, 0.0], "r²SCAN+rVV10": [0.0, 0.0, 0.0], "optB88-vdW": [0.0, 0.0, 0.0], "RPBE": [0.0, 0.0, 0.0], "range": [0.0, 0.0, 0.0], "range_without_RPBE": [0.0, 0.0, 0.0]}}}, "in_rev-vdW-DF2": {"apart": {"AlClI2*": "Al to 1 Al; I to 1 Al (×2)", "AlClI*": "Al to 2 Al; I to 1 Al", "I*": "I to 2 Al"}, "along_the_path": {"before": {"eV_against_the_top_on_the_structures_mesh": -0.24, "parting_Al1–I4_Å": 2.74, "bonded": "Al to 1 Al; I to 1 Al (×2)"}, "top": {"eV_against_the_top_on_the_structures_mesh": 0.0, "parting_Al1–I4_Å": 3.61, "bonded": "Al to 1 Al; I to 1 Al; I to 2 Al"}, "after": {"eV_against_the_top_on_the_structures_mesh": -0.14, "parting_Al1–I4_Å": 4.45, "bonded": "Al to 2 Al; I to 1 Al; I to 2 Al"}}, "at_the_top": {"bonds_to_the_slab_Å": {"Al1–Al(s)": [2.5], "I3–Al(s)": [2.83], "I4–Al(s)": [2.81, 2.95]}, "own_bonds_Å": {"Al1–Cl2": 2.12, "Al1–I3": 2.71}, "bader_charge_e": -1.38, "bader_charges_e": {"Al1": 0.87, "Cl2": -0.82, "I3": -0.74, "I4": -0.7}, "work_function_eV": {"clean": 3.87, "with_it": 4.54}, "largest_move_of_a_slab_atom_Å": 0.25, "wavenumbers_cm-1": "51i 27 30 36 43 55 71 81 102 145 249 516", "structure_Å": "Al1 0.00 0.00 2.46; Cl2 0.75 0.97 4.19; I3 -2.51 -0.94 2.92; I4 2.15 -2.90 2.58; Al(s) 0.34 -0.37 0.01; Al(s) -2.62 -1.34 0.12; Al(s) 0.87 -3.34 0.12; Al(s) 3.70 -2.46 0.10"}}, "notes": ["No barrier was sought between the gas and its adsorbed state."], "run_times": ["a search for a fragment's poses with the learned potential PET-MAD (94 atoms): 722 s on 16 vCPUs (Intel Xeon).", "a search for a step's saddles with the learned potential PET-MAD (94 atoms): 572 s on 16 vCPUs (Intel Xeon).", "rev-vdW-DF2 search for a saddle and its ends in our DFT code, with the learned potential PET-MAD choosing the steps, 2 runs (94 atoms): 217 to 676 s each on 16 vCPUs (AMD EPYC).", "rev-vdW-DF2 relaxation of a slab in our DFT code (90 atoms): 31 s on 16 vCPUs (AMD EPYC).", "rev-vdW-DF2 single point on a slab in our DFT code, with a search for lower electronic states, 3 runs (90 to 94 atoms): 43 to 650 s each on 16 vCPUs (Intel Xeon).", "r²SCAN+rVV10 single point on a slab in our DFT code, with a search for lower electronic states, 2 runs (90 to 94 atoms): 134 to 135 s each on 16 vCPUs (AMD EPYC).", "optB88-vdW single point on a slab in our DFT code, with a search for lower electronic states, 2 runs (90 to 94 atoms): 32 to 59 s each on 16 vCPUs (AMD EPYC, Intel Xeon).", "RPBE single point on a slab in our DFT code, with a search for lower electronic states, 2 runs (90 to 94 atoms): 34 to 42 s each on 16 vCPUs (AMD EPYC).", "searches for saddles and their ends with a learned potential, and not DFT (94 atoms): 14 s on one shared H100.", "rev-vdW-DF2 force constants of an adsorbate by finite differences in our DFT code (94 atoms): 265 s on 16 vCPUs (AMD EPYC)."]}